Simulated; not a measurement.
{"formula": "Sr2ZnBiP", "space_group": "P2_1/m", "property": "point defect", "of": {"defect": "Li on Zn's site"}, "method": {"name": "DD-RSH-CAM supercell at one k-point, with the atoms held where r²SCAN+rVV10 left them after a search in PBEsol, and corrected for its size", "program": "VASP 6.6.1, with our DFT code for the band gap and the permittivities, and pydefect 0.10.1 for the correction", "known_error": "Four deep acceptors' levels were 0.4 to 1.2 eV deeper than measured."}, "notes": ["Charges from +1 to −1 were calculated, in a supercell of 50 atoms whose images lie 11.2 Å apart. There, at one mean-value k-point, away from Γ, VASP relaxed ten defect structures with PBEsol, and then, with r²SCAN+rVV10, the best at each charge that the defect held. A relaxation stops, often at its first step in the second functional, once it is predicted to gain under 4 meV more in the first or 8 meV in the second, and that gain is counted. One that runs out of steps may have up to 50 meV left. The size correction (after Kumagai and Oba) uses a static permittivity of 13 to 20 by axis.", "Only the nearest neighbours are listed, so longer bonds may be left out.", "A shallow level's depth isn't the hybrid's own, since the model takes its mass and permittivity from the study in r²SCAN.", "The remaining notes are on the crystal's structure and ground state.", "Without spin–orbit coupling, the gap in r²SCAN+rVV10 of a compound of Pb, Bi or Po can be far wider than the real one, as it is in PbTe and Bi₂Te₃.", "With spin–orbit coupling a gap in r²SCAN+rVV10 is usually too narrow, so it needn't be nearer the real one than the gap without."], "caution": "Some of these results are doubtful; see the notes after them.", "structure": {"cell": {"a": 7.585, "b": 4.484, "c": 9.378, "beta": 106.74}, "sites": [["Sr", "2e", 0.1946, 0.25, 0.3932], ["Sr", "2e", 0.2259, 0.25, 0.9733], ["Zn", "2e", 0.5191, 0.25, 0.74], ["Bi", "2e", 0.6938, 0.25, 0.3014], ["P", "2e", 0.8286, 0.25, 0.8235]], "relaxed_in": "r²SCAN+rVV10", "starting_structure": "a calculated one from the Alexandria database"}, "values": {"host_band_gap_eV": 0.92, "stable_charges": [0, -1], "transition_levels": [{"charges": "0/-1", "above_valence_band_eV": 0.0, "below_conduction_band_eV": 0.92, "kind": "shallow acceptor"}]}, "ground_state": {"method": "r²SCAN+rVV10", "program": "our DFT code", "energy_above_hull_meV_per_atom": 3, "magnetic_order": "none"}, "notes_on_the_results": {"notes": ["VASP then ran DD-RSH-CAM on two of the defect's structures and on the perfect cell, with the atoms held. Those are the states that were stable in r²SCAN or might become so, and the hybrid hasn't tested any other charge. The valence-band top is the perfect cell's highest level, moved by r²SCAN's step from its k-point to the true top, and the gap of 0.9 eV is DD-RSH-CAM's by our DFT code. These values leave out spin–orbit coupling, which narrows the ground state's gap by 0.14 eV. DD-RSH-CAM's share of exact exchange falls from 100% at short range to 10% at long range, which is the inverse of the crystal's electronic permittivity, and is half way between at 0.4 Å.", "As the Fermi level rises through the gap, the defect's charge goes from 0 to −1. (0/−1) is shallow: no deeper state of its hole was found, and a hydrogen-like model with a calculated band mass of 0.16 free-electron masses binds it by under 0.01 eV. No positive state was found to be stable in the gap.", "Counting from the valence-band top, the study from r²SCAN+rVV10's energies, in HSE06's gap of 0.8 eV, has (0/−1) shallow, under 0.01 eV from the valence-band top by a hydrogen-like model.", "At a charge of −1, it has 1 P at 2.31 Å and 2 Bi at 2.76 Å, where Zn had 1 P at 2.25 Å and 2 Bi at 2.73 Å.", "In DD-RSH-CAM some of the charge is in a band at a charge of 0, so that state is left out.", "These further numbers aren't settled. A state at a charge of 0 isn't counted, since some of the charge is in a band. If it is counted, then by DD-RSH-CAM's own states, at 0 and −1, (0/−1) lies 0.18 eV inside the valence band. The energy of so spread a hole depends on the cell. At its one k-point, the perfect crystal's highest filled level lies 0.49 eV below the valence-band top, and the hole gains up to 0.16 eV by exchange with itself."]}, "run_times": {"this_property": ["Our DFT code, r²SCAN DFPT permittivity and Born charges with their ground state (10 atoms, 120 k-points, further k-points of its own for the field's response): 2.2 min on 16 vCPUs (AMD EPYC).", "Our DFT code, RPA@r²SCAN dielectric matrix at one q-point with its ground state (10 atoms, 2 k-points, 1,274 empty bands, 150 eV screening cutoff): 39 s on 16 vCPUs (Intel Xeon).", "Our DFT code, DD-RSH-CAM single point (10 atoms, 50 k-points): 1.8 min on 16 vCPUs (Intel Xeon).", "Our DFT code, DD-RSH-CAM's screened stand-in single point with band energies (10 atoms, 50 k-points, bands at 1 k-point): 3.1 min on 16 vCPUs (Intel Xeon).", "Our DFT code, r²SCAN single point, 2 runs (10 atoms): 10 s (36 k-points) and 22 s (120 k-points) on 4 vCPUs (AMD EPYC).", "Our DFT code, r²SCAN single point with band energies (10 atoms, 72 k-points, bands at 134 k-points): 13 s on 16 vCPUs (AMD EPYC).", "Our DFT code, r²SCAN single point with band energies, 2 runs (10 atoms, 72 k-points): 16 s (bands at 16 k-points) and 16 s (bands at 15 k-points) on 4 vCPUs (AMD EPYC).", "Our DFT code, HSE06 single point with band energies (10 atoms, 50 k-points, bands at 1 k-point): 1.7 min on 16 vCPUs (AMD EPYC).", "Our DFT code, r²SCAN single point with band energies (10 atoms, 72 k-points, bands at 4 k-points): 19 s on 4 vCPUs (Intel Xeon).", "Our DFT code, r²SCAN DFPT Γ-point phonons, permittivity and Born charges with their ground state (10 atoms, 120 k-points, further k-points of its own for the field's response): 1.9 min on 16 vCPUs (AMD EPYC).", "pydefect, finite-size charge corrections, 10 runs: 2 s each on 4 vCPUs, summing to 20 s.", "Its runs, timed or not, include those on the perfect crystal, and the semilocal search for the defect's structures."]}}